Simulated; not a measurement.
{"formula": "LaY2GaC", "space_group": "P4/mmm", "property": "Bader charges", "method": {"name": "r²SCAN, with Bader's analysis of the density", "program": "our DFT code", "known_error": "In our tests on over 100 crystals, our DFT code's and VASP's mean charges of an element differed by 0.01 e in the median, and by about 0.3 e at most, in perchlorates, where our DFT code's match a calculation with all the electrons."}, "notes": ["A Bader charge is not an oxidation state: in a salt it's usually smaller, and in an alloy it also counts how the atoms share the space.", "Our own script averages the atoms' charges, and gives any maximum of the density on a bond between two like atoms of a non-metal or metalloid to those atoms.", "Electrons between the atoms, as in an electride, count as an atom's unless the density has a maximum there."], "structure": {"cell": {"a": 4.903, "c": 5.138}, "sites": [["La", "1a", 0, 0, 0], ["Y", "2e", 0, 0.5, 0.5], ["Ga", "1c", 0.5, 0.5, 0], ["C", "1b", 0, 0, 0.5]], "relaxed_in": "r²SCAN", "starting_structure": "a calculated one from the Alexandria database"}, "values": {"mean_charges_e": {"La": 1.35, "Y": 1.57, "Ga": -2.21, "C": -2.27}, "mean_basin_volumes_Å3": {"La": 24.1, "Y": 18.4, "Ga": 43.7, "C": 19.0}}, "ground_state": {"method": "r²SCAN", "program": "our DFT code", "energy_above_hull_meV_per_atom": 73, "magnetic_order": "none"}, "run_times": {"this_property": ["Our DFT code, r²SCAN single point with Bader charges (5 atoms, 686 k-points): 13 s on 4 vCPUs (AMD EPYC)."]}}